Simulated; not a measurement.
{"formula": "Ba2Au2Sn3", "space_group": "Cmcm", "property": "plasma frequency and Fermi velocity", "method": {"name": "r²SCAN", "program": "The DFT code and BoltzTraP2 26.3.1", "known_error": "In our tests on 28 metals, its plasma frequencies missed the measured ones by 13% in the median and were mostly too high, most of all in the magnets Fe and FeSn, at 1.7 and 2.6 times the measured."}, "notes": ["BoltzTraP2 interpolated the bands from 235 irreducible k-points. The sums over the Fermi surface are at 300 K, without spin–orbit coupling. The plasma frequency is Drude's, unscreened. All electrons are taken to have one mean free path λ, which isn't calculated. Correlations that make electrons heavier are left out."], "structure": {"cell": {"a": 5.074, "b": 21.45, "c": 7.63}, "sites": [["Ba", "4c", 0, 0.0611, 0.25], ["Ba", "4c", 0, 0.8359, 0.25], ["Au", "8f", 0, 0.3145, 0.5638], ["Sn", "4c", 0, 0.2285, 0.25], ["Sn", "8f", 0, 0.4383, 0.0674]], "relaxed_in": "r²SCAN", "starting_structure": "a calculated one from the Alexandria database"}, "values": {"plasma_frequency_eV": 3.06, "rms_fermi_velocity_1e5_m_per_s": 5.45, "resistivity_times_mean_free_path_1e-16_ohm_m2": 30.1, "lowest_plasma_frequency_eV": 2.57, "highest_plasma_frequency_eV": 3.67, "resistivity_times_mean_free_path_along_best_axis_1e-16_ohm_m2": 20.1, "resistivity_times_mean_free_path_along_worst_axis_1e-16_ohm_m2": 47.4}, "ground_state": {"method": "r²SCAN", "program": "dft", "energy_above_hull_meV_per_atom": 101, "magnetic_order": "none"}, "notes_on_the_results": {"notes": ["The plasma frequency is 3.67 eV along a, 2.84 along c and 2.57 along b, with a root mean square of 3.06. On their own k-mesh, these sums have 0.36 states per eV and atom at the Fermi level.", "The resistivity times λ is 20.1 × 10⁻¹⁶ Ω m² along a, 34.6 along c and 47.4 along b, with a harmonic mean of 30.1."]}, "run_times": {"this_property": ["r²SCAN single point with band energies, 5 runs (14 atoms, 135 k-points): from 24 s (bands at 40 k-points) to 86 s (bands at 320 k-points) on 16 vCPUs (Intel Xeon), summing to 3.8 min.", "BoltzTraP2, band interpolation and Boltzmann transport, 3 runs (14 atoms, 6 bands): from 3 s (40 irreducible k-points) to 4 s (235 irreducible k-points) on 4 vCPUs (Intel Xeon), summing to 10 s.", "Together these used 62 vCPU-minutes."]}}